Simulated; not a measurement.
{"material": "amorphous Hf₂P₂O₉ on 4H-SiC", "family": "amorphous insulators on GaN and silicon carbide", "design": {"channel": "4H-SiC", "host": "P", "guest": "Hf", "share": 0.5, "nitrogen": 0}, "what": "one periodic stack of amorphous Hf₂P₂O₉ and 4H-SiC(0001), with two interfaces", "formula": "Hf16C120H24O84P16Si120", "method": "Quenched from the melt with the learned potential PET-MAD, and partly relaxed in r²SCAN with the channel's inner planes held. The barriers use this stack's line-up, HSE06 edges for the channel, and dielectric-dependent PBE0 edges for the vibrating glass. The channel is two mirrored halves, whose backs are capped with hydrogen and face each other across a gap.", "check_against_measurements": {"summary": "Barriers for holes were compared with 18 photoemission values from three groups, mostly of simple oxides on GaN. A change of insulator within one group's values was 0.63 eV off, against 1.03 eV for predicting no change, but among the metal oxides alone it was hardly better than predicting no change. Barriers for electrons failed the same check (1.6 eV off, no better than no change), and oxynitrides, the interface's own dipole and the other properties are unchecked.", "properties": {"barrier for holes": {"bar": "missed, with an error in a change of 0.63 eV, where 0.5 was allowed and predicting no change gives 1.03", "least_change_taken_as_resolved": "0.65 eV"}}, "failed": {"barrier for electrons": "an error in a change of 1.63 eV, against a bar of 0.50 and 1.60 for predicting no change"}}, "known_limit": "Against 12 measured cases on GaN and SiC, ten of this method's conduction edges were within about 0.8 eV, as often high as low. MgO's was about 3 eV too low, and that of an oxide of Al and Ti 1.5 eV too high. So a change in the barrier for electrons between insulators was no better than predicting none.", "caveats": ["By our own rule, a cell is partly crystallised if its cations' strongest Bragg peak is over half a perfect crystal's. Glassy ones have 0.15 to 0.4 of it, and some lie between.", "The hybrid's gaps of these glasses can miss those of real films by about 2 eV either way. Silica's is 9.9 eV against a measured 8.9 (Afanas'ev and Stesmans, 2000), and MgO's barriers on GaN are 2.3 eV for holes and 0.1 for electrons, against a measured 1.2 and 2.8 (Supardan and colleagues, 2019)."], "against_photoemission": "This very pair wasn't compared. In the check's Al₂Hf₂O₇ on 4H-SiC, the insulator's conduction edge over the channel's valence edge is 0.24 eV below one group's measured value, and the barrier for holes is 1.01 eV above one group's measured value. In the check's HfO₂ on 4H-SiC, the insulator's conduction edge over the channel's valence edge is 0.23 eV above one group's measured value, and the barrier for holes is 0.57 eV above one group's measured value. This design may miss by another amount.", "quench_ps": 13.8, "partly_crystallised": false, "strongest_bragg_peak_of_the_cations": 0.225, "barriers_ev": {"electrons": 3.327, "holes": 1.854}, "r2scan_gap_at_one_k_point_ev": 0.025, "largest_force_left_ev_angstrom": 0.039, "structure_from_learned_potential": {"lattice_angstrom": [[9.228, 5.328, 0.0], [-9.228, 5.328, 0.0], [0.0, 0.0, 48.897]], "sites_fractional": [["Si", 0.0096, 0.5031, 0.5619], ["Si", 0.1695, 0.83, 0.56], ["Si", 0.0018, 0.0004, 0.56], ["Si", 0.1661, 0.3319, 0.5582], ["Si", 0.3333, 0.6667, 0.5599], ["Si", 0.3384, 0.1684, 0.5606], ["Si", 0.4963, 0.5025, 0.56], ["Si", 0.665, 0.8359, 0.56], ["Si", 0.5028, 0.9967, 0.5607], ["Si", 0.6647, 0.3331, 0.5612], ["Si", 0.8374, 0.6779, 0.5617], ["Si", 0.8414, 0.1766, 0.5624], ["C", 0.1684, 0.6659, 0.5463], ["C", 0.3364, 0.0015, 0.5482], ["C", 0.1702, 0.1646, 0.5475], ["C", 0.3331, 0.5006, 0.5465], ["C", 0.4993, 0.8323, 0.5461], ["C", 0.5013, 0.3364, 0.5476], ["C", 0.6672, 0.6675, 0.548], ["C", 0.8358, 0.0041, 0.5484], ["C", 0.6689, 0.169, 0.5486], ["C", 0.836, 0.5039, 0.5511], ["C", 0.0031, 0.8352, 0.5471], ["C", 0.0022, 0.3372, 0.5463], ["Si", 0.1669, 0.6659, 0.5087], ["Si", 0.3338, 0.0002, 0.5093], ["Si", 0.1672, 0.1656, 0.5089], ["Si", 0.3334, 0.5006, 0.5086], ["Si", 0.4995, 0.8331, 0.5086], ["Si", 0.5001, 0.3337, 0.509], ["Si", 0.6667, 0.6667, 0.5092], ["Si", 0.8337, 0.0013, 0.5095], ["Si", 0.6673, 0.167, 0.5097], ["Si", 0.834, 0.5008, 0.5102], ["Si", 0.0002, 0.8334, 0.5089], ["Si", 0.0, 0.3343, 0.5088], ["C", 0.1667, 0.5, 0.4962], ["C", 0.3333, 0.8333, 0.4962], ["C", 0.1667, 1.0, 0.4962], ["C", 0.3333, 0.3333, 0.4962], ["C", 0.5, 0.6667, 0.4962], ["C", 0.5, 0.1667, 0.4962], ["C", 0.6667, 0.5, 0.4962], ["C", 0.8333, 0.8333, 0.4962], ["C", 0.6667, 1.0, 0.4962], ["C", 0.8333, 0.3333, 0.4962], ["C", 0.0, 0.6667, 0.4962], ["C", 0.0, 0.1667, 0.4962], ["Si", 0.1667, 0.5, 0.4575], ["Si", 0.3333, 0.8333, 0.4575], ["Si", 0.1667, 1.0, 0.4575], ["Si", 0.3333, 0.3333, 0.4575], ["Si", 0.5, 0.6667, 0.4575], ["Si", 0.5, 0.1667, 0.4575], ["Si", 0.6667, 0.5, 0.4575], ["Si", 0.8333, 0.8333, 0.4575], ["Si", 0.6667, 1.0, 0.4575], ["Si", 0.8333, 0.3333, 0.4575], ["Si", 0.0, 0.6667, 0.4575], ["Si", 0.0, 0.1667, 0.4575], ["C", 0.1667, 0.6667, 0.4446], ["C", 0.3333, 0.0, 0.4446], ["C", 0.1667, 0.1667, 0.4446], ["C", 0.3333, 0.5, 0.4446], ["C", 0.5, 0.8333, 0.4446], ["C", 0.5, 0.3333, 0.4446], ["C", 0.6667, 0.6667, 0.4446], ["C", 0.8333, 0.0, 0.4446], ["C", 0.6667, 0.1667, 0.4446], ["C", 0.8333, 0.5, 0.4446], ["C", 0.0, 0.8333, 0.4446], ["C", 0.0, 0.3333, 0.4446], ["Si", 0.1667, 0.6667, 0.406], ["Si", 0.3333, 0.0, 0.406], ["Si", 0.1667, 0.1667, 0.406], ["Si", 0.3333, 0.5, 0.406], ["Si", 0.5, 0.8333, 0.406], ["Si", 0.5, 0.3333, 0.406], ["Si", 0.6667, 0.6667, 0.406], ["Si", 0.8333, 0.0, 0.406], ["Si", 0.6667, 0.1667, 0.406], ["Si", 0.8333, 0.5, 0.406], ["Si", 0.0, 0.8333, 0.406], ["Si", 0.0, 0.3333, 0.406], ["C", 1.0, 0.5, 0.3932], ["C", 0.1667, 0.8333, 0.3932], ["C", 0.0, 0.0, 0.3932], ["C", 0.1667, 0.3333, 0.3932], ["C", 0.3333, 0.6667, 0.3932], ["C", 0.3333, 0.1667, 0.3932], ["C", 0.5, 0.5, 0.3932], ["C", 0.6667, 0.8333, 0.3932], ["C", 0.5, 1.0, 0.3932], ["C", 0.6667, 0.3333, 0.3932], ["C", 0.8333, 0.6667, 0.3932], ["C", 0.8333, 0.1667, 0.3932], ["Si", 1.0, 0.5, 0.3545], ["Si", 0.1667, 0.8333, 0.3545], ["Si", 0.0, 0.0, 0.3545], ["Si", 0.1667, 0.3333, 0.3545], ["Si", 0.3333, 0.6667, 0.3545], ["Si", 0.3333, 0.1667, 0.3545], ["Si", 0.5, 0.5, 0.3545], ["Si", 0.6667, 0.8333, 0.3545], ["Si", 0.5, 1.0, 0.3545], ["Si", 0.6667, 0.3333, 0.3545], ["Si", 0.8333, 0.6667, 0.3545], ["Si", 0.8333, 0.1667, 0.3545], ["C", 0.1667, 0.6667, 0.3416], ["C", 0.3333, 0.0, 0.3416], ["C", 0.1667, 0.1667, 0.3416], ["C", 0.3333, 0.5, 0.3416], ["C", 0.5, 0.8333, 0.3416], ["C", 0.5, 0.3333, 0.3416], ["C", 0.6667, 0.6667, 0.3416], ["C", 0.8333, 0.0, 0.3416], ["C", 0.6667, 0.1667, 0.3416], ["C", 0.8333, 0.5, 0.3416], ["C", 0.0, 0.8333, 0.3416], ["C", 0.0, 0.3333, 0.3416], ["H", 0.1667, 0.6667, 0.3197], ["H", 0.3333, 0.0, 0.3197], ["H", 0.1667, 0.1667, 0.3197], ["H", 0.3333, 0.5, 0.3197], ["H", 0.5, 0.8333, 0.3197], ["H", 0.5, 0.3333, 0.3197], ["H", 0.6667, 0.6667, 0.3197], ["H", 0.8333, 0.0, 0.3197], ["H", 0.6667, 0.1667, 0.3197], ["H", 0.8333, 0.5, 0.3197], ["H", 0.0, 0.8333, 0.3197], ["H", 0.0, 0.3333, 0.3197], ["Si", 0.0016, 0.5035, 0.9983], ["Si", 0.1667, 0.8315, 0.9982], ["Si", 0.0036, 0.0016, 0.0018], ["Si", 0.1688, 0.3331, 0.0017], ["Si", 0.3336, 0.6658, 0.9984], ["Si", 0.3334, 0.1665, 0.0014], ["Si", 0.5018, 0.5026, 0.9996], ["Si", 0.668, 0.8349, 0.9986], ["Si", 0.5066, 0.0026, 0.9979], ["Si", 0.6684, 0.3357, 0.9986], ["Si", 0.8335, 0.6689, 0.9995], ["Si", 0.8366, 0.1686, 0.9997], ["C", 0.1689, 0.6674, 0.0124], ["C", 0.336, 0.0, 0.0114], ["C", 0.1685, 0.1673, 0.0148], ["C", 0.3341, 0.5001, 0.0129], ["C", 0.5013, 0.8338, 0.0121], ["C", 0.5012, 0.3342, 0.0122], ["C", 0.6674, 0.6692, 0.0127], ["C", 0.8346, 0.9999, 0.0125], ["C", 0.6699, 0.1704, 0.0124], ["C", 0.8331, 0.5007, 0.0124], ["C", 0.002, 0.8346, 0.013], ["C", 0.0025, 0.3358, 0.0123], ["Si", 0.1672, 0.6669, 0.0508], ["Si", 0.3338, 0.9993, 0.0507], ["Si", 0.167, 0.1667, 0.0525], ["Si", 0.3335, 0.5005, 0.0514], ["Si", 0.5, 0.8333, 0.0507], ["Si", 0.5007, 0.3337, 0.0512], ["Si", 0.6668, 0.6675, 0.0511], ["Si", 0.8328, 0.9993, 0.0513], ["Si", 0.6672, 0.1676, 0.0509], ["Si", 0.8331, 0.4998, 0.0509], ["Si", 0.0004, 0.8332, 0.0513], ["Si", 0.0003, 0.3343, 0.0511], ["C", 0.1667, 0.5, 0.0643], ["C", 0.3333, 0.8333, 0.0643], ["C", 0.1667, 1.0, 0.0643], ["C", 0.3333, 0.3333, 0.0643], ["C", 0.5, 0.6667, 0.0643], ["C", 0.5, 0.1667, 0.0643], ["C", 0.6667, 0.5, 0.0643], ["C", 0.8333, 0.8333, 0.0643], ["C", 0.6667, 1.0, 0.0643], ["C", 0.8333, 0.3333, 0.0643], ["C", 0.0, 0.6667, 0.0643], ["C", 0.0, 0.1667, 0.0643], ["Si", 0.1667, 0.5, 0.103], ["Si", 0.3333, 0.8333, 0.103], ["Si", 0.1667, 1.0, 0.103], ["Si", 0.3333, 0.3333, 0.103], ["Si", 0.5, 0.6667, 0.103], ["Si", 0.5, 0.1667, 0.103], ["Si", 0.6667, 0.5, 0.103], ["Si", 0.8333, 0.8333, 0.103], ["Si", 0.6667, 1.0, 0.103], ["Si", 0.8333, 0.3333, 0.103], ["Si", 0.0, 0.6667, 0.103], ["Si", 0.0, 0.1667, 0.103], ["C", 0.1667, 0.6667, 0.1159], ["C", 0.3333, 0.0, 0.1159], ["C", 0.1667, 0.1667, 0.1159], ["C", 0.3333, 0.5, 0.1159], ["C", 0.5, 0.8333, 0.1159], ["C", 0.5, 0.3333, 0.1159], ["C", 0.6667, 0.6667, 0.1159], ["C", 0.8333, 0.0, 0.1159], ["C", 0.6667, 0.1667, 0.1159], ["C", 0.8333, 0.5, 0.1159], ["C", 0.0, 0.8333, 0.1159], ["C", 0.0, 0.3333, 0.1159], ["Si", 0.1667, 0.6667, 0.1545], ["Si", 0.3333, 0.0, 0.1545], ["Si", 0.1667, 0.1667, 0.1545], ["Si", 0.3333, 0.5, 0.1545], ["Si", 0.5, 0.8333, 0.1545], ["Si", 0.5, 0.3333, 0.1545], ["Si", 0.6667, 0.6667, 0.1545], ["Si", 0.8333, 0.0, 0.1545], ["Si", 0.6667, 0.1667, 0.1545], ["Si", 0.8333, 0.5, 0.1545], ["Si", 0.0, 0.8333, 0.1545], ["Si", 0.0, 0.3333, 0.1545], ["C", 1.0, 0.5, 0.1672], ["C", 0.1667, 0.8333, 0.1672], ["C", 0.0, 0.0, 0.1672], ["C", 0.1667, 0.3333, 0.1672], ["C", 0.3333, 0.6667, 0.1672], ["C", 0.3333, 0.1667, 0.1672], ["C", 0.5, 0.5, 0.1672], ["C", 0.6667, 0.8333, 0.1672], ["C", 0.5, 1.0, 0.1672], ["C", 0.6667, 0.3333, 0.1672], ["C", 0.8333, 0.6667, 0.1672], ["C", 0.8333, 0.1667, 0.1672], ["Si", 1.0, 0.5, 0.206], ["Si", 0.1667, 0.8333, 0.206], ["Si", 0.0, 0.0, 0.206], ["Si", 0.1667, 0.3333, 0.206], ["Si", 0.3333, 0.6667, 0.206], ["Si", 0.3333, 0.1667, 0.206], ["Si", 0.5, 0.5, 0.206], ["Si", 0.6667, 0.8333, 0.206], ["Si", 0.5, 1.0, 0.206], ["Si", 0.6667, 0.3333, 0.206], ["Si", 0.8333, 0.6667, 0.206], ["Si", 0.8333, 0.1667, 0.206], ["C", 0.1667, 0.6667, 0.2189], ["C", 0.3333, 0.0, 0.2189], ["C", 0.1667, 0.1667, 0.2189], ["C", 0.3333, 0.5, 0.2189], ["C", 0.5, 0.8333, 0.2189], ["C", 0.5, 0.3333, 0.2189], ["C", 0.6667, 0.6667, 0.2189], ["C", 0.8333, 0.0, 0.2189], ["C", 0.6667, 0.1667, 0.2189], ["C", 0.8333, 0.5, 0.2189], ["C", 0.0, 0.8333, 0.2189], ["C", 0.0, 0.3333, 0.2189], ["H", 0.1667, 0.6667, 0.2408], ["H", 0.3333, 0.0, 0.2408], ["H", 0.1667, 0.1667, 0.2408], ["H", 0.3333, 0.5, 0.2408], ["H", 0.5, 0.8333, 0.2408], ["H", 0.5, 0.3333, 0.2408], ["H", 0.6667, 0.6667, 0.2408], ["H", 0.8333, 0.0, 0.2408], ["H", 0.6667, 0.1667, 0.2408], ["H", 0.8333, 0.5, 0.2408], ["H", 0.0, 0.8333, 0.2408], ["H", 0.0, 0.3333, 0.2408], ["O", 0.1732, 0.6, 0.8374], ["P", 0.931, 0.8579, 0.6146], ["P", 0.7852, 0.3543, 0.8511], ["O", 0.3959, 0.8541, 0.8343], ["P", 0.4382, 0.4825, 0.625], ["O", 0.5046, 0.9793, 0.5933], ["O", 0.5797, 0.6312, 0.7487], ["O", 0.997, 0.8309, 0.9176], ["O", 0.4149, 0.883, 0.7001], ["O", 0.8394, 0.7511, 0.8185], ["O", 0.1591, 0.3149, 0.5903], ["P", 0.8572, 0.1586, 0.6746], ["O", 0.8367, 0.4596, 0.8265], ["O", 0.6075, 0.9456, 0.7958], ["O", 0.8466, 0.7214, 0.5947], ["Hf", 0.1278, 0.5444, 0.8797], ["Hf", 0.1311, 0.863, 0.8895], ["O", 0.5008, 0.3753, 0.6321], ["O", 0.9293, 0.1949, 0.6462], ["O", 0.5858, 0.6708, 0.8068], ["O", 0.9599, 0.2857, 0.6933], ["O", 0.665, 0.8374, 0.9643], ["O", 0.6538, 0.3367, 0.9649], ["O", 0.3071, 0.1677, 0.9673], ["O", 0.4618, 0.1599, 0.6884], ["Hf", 0.7138, 0.8054, 0.6692], ["O", 0.4776, 0.4982, 0.5934], ["O", 0.341, 0.6532, 0.9654], ["O", 0.7244, 0.2003, 0.8393], ["O", 0.8275, 0.4525, 0.6794], ["O", 0.6852, 0.2156, 0.9237], ["O", 0.6811, 0.8889, 0.7445], ["O", 0.5288, 0.6332, 0.6372], ["P", 0.6928, 0.7215, 0.8307], ["O", 0.5654, 0.9565, 0.8761], ["O", 0.2834, 0.4108, 0.6329], ["O", 0.5049, 0.5142, 0.9668], ["O", 0.349, 0.6997, 0.8838], ["O", 0.3327, 0.8387, 0.6408], ["O", 0.0469, 0.8527, 0.631], ["Hf", 0.6978, 0.0478, 0.9384], ["O", 0.6411, 0.607, 0.8531], ["O", 0.7694, 0.7687, 0.709], ["Hf", 0.5262, 0.7627, 0.7765], ["Hf", 0.1196, 0.6987, 0.628], ["O", 0.3305, 0.6748, 0.7957], ["O", 0.6688, 0.3671, 0.8668], ["O", 0.8404, 0.0125, 0.6832], ["P", 0.3889, 0.7406, 0.7125], ["O", 0.5162, 0.8506, 0.9212], ["O", 0.0322, 0.0313, 0.9678], ["O", 0.0965, 0.6597, 0.9067], ["P", 0.5336, 0.3051, 0.7038], ["O", 0.3351, 0.6643, 0.5931], ["O", 0.0013, 0.5311, 0.7306], ["Hf", 0.5027, 0.6629, 0.9427], ["O", 0.6353, 0.3236, 0.5953], ["O", 0.5382, 0.3346, 0.9185], ["O", 0.3824, 0.7358, 0.7429], ["O", 0.157, 0.0636, 0.8775], ["Hf", 0.6157, 0.9834, 0.8352], ["O", 0.1305, 0.3905, 0.9003], ["Hf", 0.4919, 0.8182, 0.6169], ["P", 0.6553, 0.7553, 0.7289], ["O", 0.1714, 0.3061, 0.9676], ["O", 0.8285, 0.8762, 0.633], ["O", 0.9971, 0.5126, 0.9658], ["O", 0.8361, 0.6752, 0.9669], ["O", 0.6489, 0.8298, 0.5924], ["O", 0.0375, 0.5091, 0.595], ["O", 0.8507, 0.0786, 0.9102], ["P", 0.8701, 0.5871, 0.6618], ["O", 0.8664, 0.2103, 0.5944], ["O", 0.9477, 0.6026, 0.7764], ["O", 0.8402, 0.1601, 0.967], ["O", 0.5018, 0.4135, 0.6924], ["O", 0.036, 0.7393, 0.8578], ["O", 0.3428, 0.923, 0.8986], ["P", 0.6708, 0.3456, 0.9327], ["O", 0.246, 0.1269, 0.8274], ["O", 0.0941, 0.2185, 0.8545], ["O", 0.1503, 0.8191, 0.9657], ["O", 0.0012, 0.9897, 0.5939], ["Hf", 0.0454, 0.1836, 0.8961], ["O", 0.3645, 0.1837, 0.595], ["P", 0.2725, 0.729, 0.8186], ["O", 0.5206, 0.5811, 0.908], ["Hf", 0.5423, 0.4478, 0.8834], ["O", 0.5029, 0.1464, 0.6339], ["O", 0.7153, 0.8668, 0.8417], ["O", 0.773, 0.6512, 0.6647], ["Hf", 0.9841, 0.6677, 0.9418], ["O", 0.9183, 0.3932, 0.8687], ["Hf", 0.9705, 0.6709, 0.8203], ["P", 0.1698, 0.1676, 0.9566], ["O", 0.5315, 0.0132, 0.9657], ["O", 0.1004, 0.5098, 0.6477], ["Hf", 0.0494, 0.3492, 0.6191], ["O", 0.171, 0.1687, 0.9263], ["O", 0.3547, 0.3142, 0.8662], ["O", 0.8016, 0.4873, 0.9242], ["O", 0.2598, 0.6152, 0.6984], ["Hf", 0.0419, 0.5027, 0.69], ["P", 0.947, 0.4813, 0.7602], ["P", 0.4389, 0.8553, 0.8942], ["O", 0.1657, 0.8073, 0.5919], ["Hf", 0.4926, 0.0108, 0.667], ["O", 0.0349, 0.6859, 0.6717], ["P", 0.2171, 0.1796, 0.8529], ["P", 0.5, 0.2511, 0.6145], ["O", 0.5327, 0.7315, 0.7037], ["O", 0.8887, 0.5634, 0.6316], ["O", 0.1758, 0.7837, 0.8062], ["O", 0.6207, 0.3172, 0.7277], ["O", 0.7082, 0.1478, 0.6741], ["O", 0.5904, 0.8909, 0.6536]]}, "structure_after_r2scan": {"lattice_angstrom": [[9.228, 5.328, 0.0], [-9.228, 5.328, 0.0], [0.0, 0.0, 48.897]], "sites_fractional": [["Si", 0.0081, 0.5024, 0.562], ["Si", 0.1682, 0.8299, 0.5601], ["Si", 0.0011, 0.9998, 0.5602], ["Si", 0.1651, 0.3308, 0.5587], ["Si", 0.3316, 0.6655, 0.5601], ["Si", 0.3371, 0.1678, 0.5606], ["Si", 0.4955, 0.5017, 0.5602], ["Si", 0.6644, 0.8354, 0.5603], ["Si", 0.5017, 0.9968, 0.5609], ["Si", 0.6634, 0.3321, 0.5616], ["Si", 0.8361, 0.6767, 0.5617], ["Si", 0.8396, 0.1756, 0.5625], ["C", 0.1669, 0.6651, 0.5465], ["C", 0.3349, 0.0007, 0.5483], ["C", 0.169, 0.1637, 0.5477], ["C", 0.3317, 0.4993, 0.5468], ["C", 0.498, 0.8315, 0.5464], ["C", 0.5003, 0.3358, 0.5479], ["C", 0.6658, 0.6665, 0.5482], ["C", 0.8347, 0.003, 0.5486], ["C", 0.6674, 0.1682, 0.5488], ["C", 0.8342, 0.5026, 0.5514], ["C", 0.0017, 0.8344, 0.5472], ["C", 0.0009, 0.3359, 0.5465], ["Si", 0.167, 0.6661, 0.5088], ["Si", 0.3338, 0.0002, 0.5094], ["Si", 0.1673, 0.1657, 0.509], ["Si", 0.3332, 0.5006, 0.5088], ["Si", 0.4996, 0.8331, 0.5088], ["Si", 0.5002, 0.3339, 0.5092], ["Si", 0.6667, 0.6668, 0.5094], ["Si", 0.8338, 0.0013, 0.5097], ["Si", 0.6673, 0.1671, 0.5098], ["Si", 0.8339, 0.5007, 0.5103], ["Si", 0.0004, 0.8336, 0.509], ["Si", 0.0002, 0.3344, 0.5089], ["C", 0.1667, 0.5, 0.4962], ["C", 0.3333, 0.8333, 0.4962], ["C", 0.1667, 1.0, 0.4962], ["C", 0.3333, 0.3333, 0.4962], ["C", 0.5, 0.6667, 0.4962], ["C", 0.5, 0.1667, 0.4962], ["C", 0.6667, 0.5, 0.4962], ["C", 0.8333, 0.8333, 0.4962], ["C", 0.6667, 1.0, 0.4962], ["C", 0.8333, 0.3333, 0.4962], ["C", 0.0, 0.6667, 0.4962], ["C", 0.0, 0.1667, 0.4962], ["Si", 0.1667, 0.5, 0.4575], ["Si", 0.3333, 0.8333, 0.4575], ["Si", 0.1667, 1.0, 0.4575], ["Si", 0.3333, 0.3333, 0.4575], ["Si", 0.5, 0.6667, 0.4575], ["Si", 0.5, 0.1667, 0.4575], ["Si", 0.6667, 0.5, 0.4575], ["Si", 0.8333, 0.8333, 0.4575], ["Si", 0.6667, 1.0, 0.4575], ["Si", 0.8333, 0.3333, 0.4575], ["Si", 0.0, 0.6667, 0.4575], ["Si", 0.0, 0.1667, 0.4575], ["C", 0.1667, 0.6667, 0.4446], ["C", 0.3333, 0.0, 0.4446], ["C", 0.1667, 0.1667, 0.4446], ["C", 0.3333, 0.5, 0.4446], ["C", 0.5, 0.8333, 0.4446], ["C", 0.5, 0.3333, 0.4446], ["C", 0.6667, 0.6667, 0.4446], ["C", 0.8333, 0.0, 0.4446], ["C", 0.6667, 0.1667, 0.4446], ["C", 0.8333, 0.5, 0.4446], ["C", 0.0, 0.8333, 0.4446], ["C", 0.0, 0.3333, 0.4446], ["Si", 0.1667, 0.6667, 0.406], ["Si", 0.3333, 0.0, 0.406], ["Si", 0.1667, 0.1667, 0.406], ["Si", 0.3333, 0.5, 0.406], ["Si", 0.5, 0.8333, 0.406], ["Si", 0.5, 0.3333, 0.406], ["Si", 0.6667, 0.6667, 0.406], ["Si", 0.8333, 0.0, 0.406], ["Si", 0.6667, 0.1667, 0.406], ["Si", 0.8333, 0.5, 0.406], ["Si", 0.0, 0.8333, 0.406], ["Si", 0.0, 0.3333, 0.406], ["C", 1.0, 0.5, 0.3932], ["C", 0.1667, 0.8333, 0.3932], ["C", 0.0, 0.0, 0.3932], ["C", 0.1667, 0.3333, 0.3932], ["C", 0.3333, 0.6667, 0.3932], ["C", 0.3333, 0.1667, 0.3932], ["C", 0.5, 0.5, 0.3932], ["C", 0.6667, 0.8333, 0.3932], ["C", 0.5, 1.0, 0.3932], ["C", 0.6667, 0.3333, 0.3932], ["C", 0.8333, 0.6667, 0.3932], ["C", 0.8333, 0.1667, 0.3932], ["Si", 1.0, 0.5, 0.3545], ["Si", 0.1667, 0.8333, 0.3545], ["Si", 0.0, 0.0, 0.3545], ["Si", 0.1667, 0.3333, 0.3545], ["Si", 0.3333, 0.6667, 0.3545], ["Si", 0.3333, 0.1667, 0.3545], ["Si", 0.5, 0.5, 0.3545], ["Si", 0.6667, 0.8333, 0.3545], ["Si", 0.5, 1.0, 0.3545], ["Si", 0.6667, 0.3333, 0.3545], ["Si", 0.8333, 0.6667, 0.3545], ["Si", 0.8333, 0.1667, 0.3545], ["C", 0.1667, 0.6667, 0.3416], ["C", 0.3333, 0.0, 0.3416], ["C", 0.1667, 0.1667, 0.3416], ["C", 0.3333, 0.5, 0.3416], ["C", 0.5, 0.8333, 0.3416], ["C", 0.5, 0.3333, 0.3416], ["C", 0.6667, 0.6667, 0.3416], ["C", 0.8333, 0.0, 0.3416], ["C", 0.6667, 0.1667, 0.3416], ["C", 0.8333, 0.5, 0.3416], ["C", 0.0, 0.8333, 0.3416], ["C", 0.0, 0.3333, 0.3416], ["H", 0.1667, 0.6667, 0.3197], ["H", 0.3333, 0.0, 0.3197], ["H", 0.1667, 0.1667, 0.3197], ["H", 0.3333, 0.5, 0.3197], ["H", 0.5, 0.8333, 0.3197], ["H", 0.5, 0.3333, 0.3197], ["H", 0.6667, 0.6667, 0.3197], ["H", 0.8333, 0.0, 0.3197], ["H", 0.6667, 0.1667, 0.3197], ["H", 0.8333, 0.5, 0.3197], ["H", 0.0, 0.8333, 0.3197], ["H", 0.0, 0.3333, 0.3197], ["Si", 0.9995, 0.5015, 0.9985], ["Si", 0.1646, 0.8298, 0.9982], ["Si", 0.0019, 0.0007, 0.0017], ["Si", 0.1669, 0.3317, 0.0015], ["Si", 0.332, 0.6646, 0.9985], ["Si", 0.3315, 0.1655, 0.0011], ["Si", 0.5007, 0.502, 0.9996], ["Si", 0.6663, 0.8336, 0.9983], ["Si", 0.5043, 0.0015, 0.9981], ["Si", 0.6658, 0.3339, 0.9987], ["Si", 0.8324, 0.6679, 0.9996], ["Si", 0.8339, 0.1669, 0.9994], ["C", 0.1664, 0.6649, 0.0126], ["C", 0.333, 0.998, 0.0114], ["C", 0.1665, 0.1658, 0.0148], ["C", 0.3318, 0.498, 0.0131], ["C", 0.4988, 0.8313, 0.0122], ["C", 0.4987, 0.3326, 0.0122], ["C", 0.6652, 0.6676, 0.0129], ["C", 0.8324, 0.9979, 0.0124], ["C", 0.6673, 0.1684, 0.0125], ["C", 0.8301, 0.4984, 0.0126], ["C", 0.9996, 0.8332, 0.0131], ["C", 0.9999, 0.3332, 0.0123], ["Si", 0.1673, 0.6669, 0.0508], ["Si", 0.3337, 0.9994, 0.0506], ["Si", 0.167, 0.1668, 0.0524], ["Si", 0.3334, 0.5004, 0.0513], ["Si", 0.5001, 0.8333, 0.0507], ["Si", 0.5004, 0.3337, 0.0511], ["Si", 0.667, 0.6677, 0.0511], ["Si", 0.8328, 0.9993, 0.0511], ["Si", 0.6672, 0.1677, 0.0509], ["Si", 0.8331, 0.4997, 0.0509], ["Si", 0.0005, 0.8335, 0.0513], ["Si", 0.0002, 0.3341, 0.051], ["C", 0.1667, 0.5, 0.0643], ["C", 0.3333, 0.8333, 0.0643], ["C", 0.1667, 1.0, 0.0643], ["C", 0.3333, 0.3333, 0.0643], ["C", 0.5, 0.6667, 0.0643], ["C", 0.5, 0.1667, 0.0643], ["C", 0.6667, 0.5, 0.0643], ["C", 0.8333, 0.8333, 0.0643], ["C", 0.6667, 1.0, 0.0643], ["C", 0.8333, 0.3333, 0.0643], ["C", 0.0, 0.6667, 0.0643], ["C", 0.0, 0.1667, 0.0643], ["Si", 0.1667, 0.5, 0.103], ["Si", 0.3333, 0.8333, 0.103], ["Si", 0.1667, 1.0, 0.103], ["Si", 0.3333, 0.3333, 0.103], ["Si", 0.5, 0.6667, 0.103], ["Si", 0.5, 0.1667, 0.103], ["Si", 0.6667, 0.5, 0.103], ["Si", 0.8333, 0.8333, 0.103], ["Si", 0.6667, 1.0, 0.103], ["Si", 0.8333, 0.3333, 0.103], ["Si", 0.0, 0.6667, 0.103], ["Si", 0.0, 0.1667, 0.103], ["C", 0.1667, 0.6667, 0.1159], ["C", 0.3333, 0.0, 0.1159], ["C", 0.1667, 0.1667, 0.1159], ["C", 0.3333, 0.5, 0.1159], ["C", 0.5, 0.8333, 0.1159], ["C", 0.5, 0.3333, 0.1159], ["C", 0.6667, 0.6667, 0.1159], ["C", 0.8333, 0.0, 0.1159], ["C", 0.6667, 0.1667, 0.1159], ["C", 0.8333, 0.5, 0.1159], ["C", 0.0, 0.8333, 0.1159], ["C", 0.0, 0.3333, 0.1159], ["Si", 0.1667, 0.6667, 0.1545], ["Si", 0.3333, 0.0, 0.1545], ["Si", 0.1667, 0.1667, 0.1545], ["Si", 0.3333, 0.5, 0.1545], ["Si", 0.5, 0.8333, 0.1545], ["Si", 0.5, 0.3333, 0.1545], ["Si", 0.6667, 0.6667, 0.1545], ["Si", 0.8333, 0.0, 0.1545], ["Si", 0.6667, 0.1667, 0.1545], ["Si", 0.8333, 0.5, 0.1545], ["Si", 0.0, 0.8333, 0.1545], ["Si", 0.0, 0.3333, 0.1545], ["C", 1.0, 0.5, 0.1672], ["C", 0.1667, 0.8333, 0.1672], ["C", 0.0, 0.0, 0.1672], ["C", 0.1667, 0.3333, 0.1672], ["C", 0.3333, 0.6667, 0.1672], ["C", 0.3333, 0.1667, 0.1672], ["C", 0.5, 0.5, 0.1672], ["C", 0.6667, 0.8333, 0.1672], ["C", 0.5, 1.0, 0.1672], ["C", 0.6667, 0.3333, 0.1672], ["C", 0.8333, 0.6667, 0.1672], ["C", 0.8333, 0.1667, 0.1672], ["Si", 1.0, 0.5, 0.206], ["Si", 0.1667, 0.8333, 0.206], ["Si", 0.0, 0.0, 0.206], ["Si", 0.1667, 0.3333, 0.206], ["Si", 0.3333, 0.6667, 0.206], ["Si", 0.3333, 0.1667, 0.206], ["Si", 0.5, 0.5, 0.206], ["Si", 0.6667, 0.8333, 0.206], ["Si", 0.5, 1.0, 0.206], ["Si", 0.6667, 0.3333, 0.206], ["Si", 0.8333, 0.6667, 0.206], ["Si", 0.8333, 0.1667, 0.206], ["C", 0.1667, 0.6667, 0.2189], ["C", 0.3333, 0.0, 0.2189], ["C", 0.1667, 0.1667, 0.2189], ["C", 0.3333, 0.5, 0.2189], ["C", 0.5, 0.8333, 0.2189], ["C", 0.5, 0.3333, 0.2189], ["C", 0.6667, 0.6667, 0.2189], ["C", 0.8333, 0.0, 0.2189], ["C", 0.6667, 0.1667, 0.2189], ["C", 0.8333, 0.5, 0.2189], ["C", 0.0, 0.8333, 0.2189], ["C", 0.0, 0.3333, 0.2189], ["H", 0.1667, 0.6667, 0.2408], ["H", 0.3333, 0.0, 0.2408], ["H", 0.1667, 0.1667, 0.2408], ["H", 0.3333, 0.5, 0.2408], ["H", 0.5, 0.8333, 0.2408], ["H", 0.5, 0.3333, 0.2408], ["H", 0.6667, 0.6667, 0.2408], ["H", 0.8333, 0.0, 0.2408], ["H", 0.6667, 0.1667, 0.2408], ["H", 0.8333, 0.5, 0.2408], ["H", 0.0, 0.8333, 0.2408], ["H", 0.0, 0.3333, 0.2408], ["O", 0.1739, 0.5648, 0.838], ["P", 0.9288, 0.8559, 0.6145], ["P", 0.764, 0.3361, 0.8516], ["O", 0.3734, 0.8274, 0.8335], ["P", 0.4357, 0.4807, 0.625], ["O", 0.5014, 0.9804, 0.5936], ["O", 0.5677, 0.6169, 0.7474], ["O", 0.9862, 0.8186, 0.9169], ["O", 0.403, 0.8757, 0.6999], ["O", 0.8353, 0.7486, 0.824], ["O", 0.1554, 0.3111, 0.5908], ["P", 0.851, 0.1505, 0.6745], ["O", 0.814, 0.4431, 0.8271], ["O", 0.5926, 0.9267, 0.7958], ["O", 0.8442, 0.7199, 0.5948], ["Hf", 0.1097, 0.5295, 0.8787], ["Hf", 0.1154, 0.8408, 0.8884], ["O", 0.497, 0.3727, 0.6324], ["O", 0.9273, 0.1892, 0.6466], ["O", 0.5893, 0.6612, 0.8058], ["O", 0.9506, 0.2778, 0.6937], ["O", 0.6598, 0.8333, 0.9643], ["O", 0.6469, 0.3301, 0.9652], ["O", 0.3033, 0.1653, 0.9672], ["O", 0.4676, 0.1584, 0.6904], ["Hf", 0.7065, 0.7979, 0.668], ["O", 0.4758, 0.4975, 0.5937], ["O", 0.3356, 0.6492, 0.9657], ["O", 0.7004, 0.1829, 0.8396], ["O", 0.8153, 0.4418, 0.6781], ["O", 0.6783, 0.2102, 0.9241], ["O", 0.6732, 0.8754, 0.7442], ["O", 0.5269, 0.6309, 0.6376], ["P", 0.6789, 0.7093, 0.8318], ["O", 0.5432, 0.9493, 0.876], ["O", 0.2817, 0.4104, 0.6333], ["O", 0.5018, 0.5141, 0.9669], ["O", 0.3318, 0.6899, 0.885], ["O", 0.326, 0.8336, 0.641], ["O", 0.0411, 0.8467, 0.6315], ["Hf", 0.6904, 0.0417, 0.9381], ["O", 0.6185, 0.5899, 0.8536], ["O", 0.7555, 0.755, 0.7079], ["Hf", 0.5179, 0.7468, 0.7758], ["Hf", 0.1148, 0.6942, 0.6274], ["O", 0.3251, 0.6465, 0.7958], ["O", 0.6502, 0.3513, 0.8678], ["O", 0.8319, 0.004, 0.6834], ["P", 0.3779, 0.7346, 0.7126], ["O", 0.5064, 0.8445, 0.9212], ["O", 0.0299, 0.0292, 0.9678], ["O", 0.0841, 0.6445, 0.9075], ["P", 0.5485, 0.3039, 0.705], ["O", 0.3308, 0.6616, 0.5935], ["O", 0.9761, 0.5289, 0.7293], ["Hf", 0.4949, 0.6583, 0.9422], ["O", 0.6321, 0.3188, 0.5958], ["O", 0.5265, 0.3259, 0.9195], ["O", 0.3759, 0.7343, 0.7433], ["O", 0.1387, 0.0411, 0.8773], ["Hf", 0.5913, 0.9651, 0.8347], ["O", 0.1147, 0.3757, 0.8993], ["Hf", 0.488, 0.8177, 0.6164], ["P", 0.6421, 0.7423, 0.7277], ["O", 0.1684, 0.3033, 0.9676], ["O", 0.8268, 0.8755, 0.633], ["O", 0.9916, 0.5065, 0.9661], ["O", 0.8322, 0.6716, 0.9672], ["O", 0.6469, 0.8295, 0.5927], ["O", 0.0362, 0.5073, 0.5952], ["O", 0.8419, 0.0666, 0.9106], ["P", 0.8605, 0.5779, 0.6607], ["O", 0.8618, 0.2085, 0.5946], ["O", 0.9043, 0.5845, 0.7755], ["O", 0.8331, 0.1555, 0.9668], ["O", 0.5174, 0.4159, 0.6957], ["O", 0.0312, 0.702, 0.8572], ["O", 0.3244, 0.9111, 0.9006], ["P", 0.6613, 0.3388, 0.9328], ["O", 0.2378, 0.1078, 0.828], ["O", 0.0769, 0.1952, 0.8535], ["O", 0.1441, 0.813, 0.9659], ["O", 0.0014, 0.9886, 0.5943], ["Hf", 0.0341, 0.1697, 0.8952], ["O", 0.3608, 0.1815, 0.5953], ["P", 0.2578, 0.6926, 0.8182], ["O", 0.5034, 0.5656, 0.9085], ["Hf", 0.5225, 0.4311, 0.8834], ["O", 0.4959, 0.1438, 0.6346], ["O", 0.6874, 0.8481, 0.8434], ["O", 0.7636, 0.6419, 0.6634], ["Hf", 0.9776, 0.66, 0.9417], ["O", 0.8977, 0.3749, 0.8689], ["Hf", 0.9485, 0.6493, 0.8194], ["P", 0.1664, 0.1653, 0.9561], ["O", 0.525, 0.0077, 0.9659], ["O", 0.093, 0.5023, 0.6481], ["Hf", 0.0429, 0.3434, 0.619], ["O", 0.1649, 0.1652, 0.9258], ["O", 0.3333, 0.2927, 0.8677], ["O", 0.7913, 0.4819, 0.9249], ["O", 0.2448, 0.606, 0.7003], ["Hf", 0.0315, 0.4937, 0.6889], ["P", 0.8922, 0.4684, 0.7559], ["P", 0.422, 0.8459, 0.8947], ["O", 0.1625, 0.8068, 0.5921], ["Hf", 0.4866, 0.0054, 0.6669], ["O", 0.0233, 0.6764, 0.6714], ["P", 0.2013, 0.1583, 0.8528], ["P", 0.4959, 0.2481, 0.6146], ["O", 0.5187, 0.7223, 0.7035], ["O", 0.883, 0.5558, 0.6307], ["O", 0.1509, 0.7324, 0.8051], ["O", 0.6363, 0.3099, 0.7287], ["O", 0.7023, 0.1404, 0.6738], ["O", 0.583, 0.8862, 0.6535]]}, "definitions": "The barrier for holes is the channel's valence edge less the insulator's, and that for electrons is the insulator's conduction edge less the channel's. By our own rule, the glass's valence edge passes over one filled level for every 20 anions, which in oxides usually puts it 0.2 to 0.7 eV under the highest, and with nitrogen can put it further. Its conduction edge passes over up to as many empty levels that are spread over fewer than ten atoms.", "run_times": ["r²SCAN and HSE06 on the channel's crystal (8 atoms): 8 s on 16 vCPUs (Intel Xeon).", "melt, quench and vibrations of the glass with PET-MAD, 6 runs (104 atoms): 1,494 to 1,848 s each on 4 vCPUs (AMD EPYC).", "r²SCAN relaxation of the glass in the DFT code, 6 runs (104 atoms): 165 to 645 s each on 16 vCPUs (AMD EPYC, Intel Xeon).", "levels of the glass in the DFT code, once with HSE06 and twice with dielectric-dependent PBE0, 6 runs (104 atoms): 415 to 674 s each on 16 vCPUs (AMD EPYC, Intel Xeon).", "melt and quench of the insulator on the channel with PET-MAD, 10 runs (284 atoms): 858 to 2,863 s each on 16 vCPUs (AMD EPYC, Intel Xeon).", "r²SCAN relaxation of the stack in the DFT code, 10 runs (380 atoms): 265 to 734 s each on 16 vCPUs (AMD EPYC, Intel Xeon)."]}